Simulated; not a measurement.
{"formula": "SrNiO3", "space_group": "P6_3mc", "property": "surface energy and band edges", "of": {"face": "(2 1 -3 0)", "termination": "O, with Sr at 0.09 Å beneath it as cut"}, "method": {"name": "r²SCAN+U (U = 2.4 eV on Ni) on a slab, with HSE06 for the band edges that are marked so", "program": "dft"}, "notes": ["With a U, the d or f electrons at a face may have several states, and no other was sought.", "The slab is bare and stoichiometric. A learned potential (PET-OMat) chose its cut and starting positions, from which r²SCAN+U relaxed it, with its middle held.", "The remaining notes are on the crystal's structure and ground state.", "In a compound of low-spin Fe, Co or Ni without moments, the gap in r²SCAN+U can be too wide as well as too narrow."], "caution": "Some of these results are doubtful; see the notes after them.", "values": {"surface_energy_J_per_m2": null, "ionisation_energy_eV": null, "electron_affinity_eV": null}, "structure": {"cell": {"a": 5.386, "c": 4.765}, "sites": [["Sr", "2b", "1/3", "2/3", 0], ["Ni", "2a", 0, 0, 0.1888], ["O", "6c", 0.1532, 0.8468, 0.4371]], "relaxed_in": "r²SCAN+U (U = 2.4 eV on Ni)", "starting_structure": "a calculated one from the Alexandria database", "slab": {"atoms": 90, "thickness_A": 15.9, "surface_cell": {"a": 4.77, "b": 14.25, "gamma": 90.0}}}, "ground_state": {"method": "r²SCAN+U", "program": "dft", "energy_above_hull_meV_per_atom": 16, "magnetic_order": "none"}, "notes_on_the_results": {"notes": ["Relaxing forms new O–O bonds of 1.34 Å, as in O₂ or its anion, but the run has none of the spin that those have. So its figures are unreliable, and none is given as a value.", "The cut breaks 20.6 Sr–O (2.68 to 2.71 Å) and 11.8 Ni–O (1.86 to 1.87 Å) bonds per nm², besides 2.9 Sr–O (3.17 Å) contacts, for the two new faces together.", "The remaining notes are on the crystal's structure and ground state.", "The crystal lies 16 meV per atom above another structure of this formula, one from our own calculations in space group Pnma."], "on_the_method": {"known_error": "None applies, since it gives no value."}}, "run_times": {"this_property": ["The learned potential PET-OMat, first guess at the structure, which DFT may not use (10 atoms): 10 s on 4 vCPUs (AMD EPYC).", "The learned potential PET-OMat, screening and relaxations of candidate slabs, 4 runs (at most 128 atoms): from 1.9 min (1 face) to 7.2 min (12 faces) on 16 vCPUs (AMD EPYC), summing to 14 min.", "r²SCAN+U relaxation in a fixed cell, 9 runs (cell with vacuum): from 14 s (30 atoms, 12 k-points, 4 steps) to 4.4 min (60 atoms, 24 k-points, 15 steps) on 16 vCPUs (AMD EPYC), summing to 14 min.", "r²SCAN+U single point, 9 runs: from 8 s (10 atoms, 135 k-points) to 1.9 min (10 atoms, 1,776 k-points) on 4 vCPUs (AMD EPYC), summing to 4.9 min.", "r²SCAN+U single point, 11 runs: from 16 s (50 atoms, 20 k-points, cell with vacuum) to 3.6 min (90 atoms, 48 k-points, cell with vacuum) on 16 vCPUs (AMD EPYC), summing to 14 min.", "r²SCAN+U single point with band energies, 3 runs (cell with vacuum): from 61 s (50 atoms, 20 k-points, bands at 28 k-points) to 2.5 min (90 atoms, 12 k-points, bands at 18 k-points) on 16 vCPUs (AMD EPYC), summing to 4.9 min.", "r²SCAN+U single point with band energies, 2 runs (10 atoms, bands at 1 k-point): 7 s (5×5×5 k-mesh) and 7 s (80 k-points) on 4 vCPUs (AMD EPYC).", "HSE06 single point with band energies (10 atoms, 5×5×5 k-mesh, bands at 2 k-points): 24 s on 16 vCPUs (AMD EPYC).", "HSE06 single point, 3 runs (cell with vacuum): from 50 s (40 atoms, 6 k-points) to 8.3 min (60 atoms, 10 k-points) on 16 vCPUs (AMD EPYC), summing to 14 min.", "Together these used 17 vCPU-hours.", "These runs were for 5 cuts of its faces together."]}}